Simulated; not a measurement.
{"formula": "LiMnO(AsO4)", "space_group": "P-1", "property": "electric field gradients and quadrupole couplings", "method": {"name": "r²SCAN+U (U = 1.7 eV on Mn)", "program": "dft", "known_error": "In our tests on 74 crystals, none a known magnet or with a U, 83 quadrupole couplings lay typically 10% from the measured ones, but small ones can be far off, and in four salts with nearly degenerate d orbitals Fe's Mössbauer splittings were mostly 1.6 to 3 times too large."}, "notes": ["The gradients are for atoms at rest. Vzz is the tensor's principal value of largest size. A coupling is the size of eQVzz/h, for the isotope's tabulated quadrupole moment Q (Stone, IAEA, INDC(NDS)-0833, 2021). A site's number counts its element's sites in the structure's order.", "The gradients are those of the magnetic state, whose order, uneven filling of the orbitals or slight distortion can give a site a gradient or an asymmetry that the structure's symmetry forbids. Where it makes a site's atoms differ, the largest is given. An NQR line leaves out the hyperfine field of that order, which would split it.", "The remaining notes are on the crystal's structure and ground state.", "In our tests on oxides, the gap in r²SCAN with a U missed measured ones by 0.5 eV on average, and was about as often too wide as too narrow.", "r²SCAN+U can choose the wrong magnetic order, or give one to a crystal that really has none."], "structure": {"cell": {"a": 5.147, "b": 5.362, "c": 6.858, "alpha": 105.13, "beta": 102.8, "gamma": 106.8}, "sites": [["Li", "2i", 0.3355, 0.7257, 0.2915], ["Mn", "1a", 0, 0, 0], ["Mn", "1b", 0, 0, 0.5], ["As", "2i", 0.3095, 0.6741, 0.7584], ["O", "2i", 0.0319, 0.6512, 0.8552], ["O", "2i", 0.0962, 0.9435, 0.2541], ["O", "2i", 0.2946, 0.8593, 0.5908], ["O", "2i", 0.3008, 0.3617, 0.6143], ["O", "2i", 0.3867, 0.2022, 0.0329]], "relaxed_in": "r²SCAN+U (U = 1.7 eV on Mn)", "starting_structure": "a calculated one from the Materials Project"}, "values": {"sites": {"Li": {"Vzz_1e21_V_per_m2": -0.181, "asymmetry": 0.72, "isotope": "7Li", "quadrupole_coupling_size_MHz": 0.175, "highest_NQR_line_MHz": 0.095}, "Mn1": {"Vzz_1e21_V_per_m2": -9.74, "asymmetry": 0.26, "isotope": "55Mn", "quadrupole_coupling_size_MHz": 77.7, "highest_NQR_line_MHz": 23.0}, "Mn2": {"Vzz_1e21_V_per_m2": -10.4, "asymmetry": 0.26, "isotope": "55Mn", "quadrupole_coupling_size_MHz": 83.3, "highest_NQR_line_MHz": 24.7}, "As": {"Vzz_1e21_V_per_m2": -2.98, "asymmetry": 0.78, "Vzz_axis": "at 36° to its shortest bond (to O)", "isotope": "75As", "quadrupole_coupling_size_MHz": 22.4, "highest_NQR_line_MHz": 12.3}, "O1": {"Vzz_1e21_V_per_m2": 12.8, "asymmetry": 0.75, "isotope": "17O", "quadrupole_coupling_size_MHz": 7.94, "highest_NQR_line_MHz": 2.19}, "O2": {"Vzz_1e21_V_per_m2": 9.18, "asymmetry": 0.46, "isotope": "17O", "quadrupole_coupling_size_MHz": 5.68, "highest_NQR_line_MHz": 1.64}, "O3": {"Vzz_1e21_V_per_m2": 13.2, "asymmetry": 0.44, "isotope": "17O", "quadrupole_coupling_size_MHz": 8.19, "highest_NQR_line_MHz": 2.37}, "O4": {"Vzz_1e21_V_per_m2": 13.5, "asymmetry": 0.64, "isotope": "17O", "quadrupole_coupling_size_MHz": 8.39, "highest_NQR_line_MHz": 2.36}, "O5": {"Vzz_1e21_V_per_m2": 13.8, "asymmetry": 0.51, "isotope": "17O", "quadrupole_coupling_size_MHz": 8.52, "highest_NQR_line_MHz": 2.44}}}, "ground_state": {"method": "r²SCAN+U", "program": "dft", "energy_above_hull_meV_per_atom": 30, "magnetic_order": "antiferromagnetic"}, "notes_on_the_results": {"notes": ["By Löwdin's projections, As's p orbital along the axis of Vzz holds 0.66 electrons, and the two across it 0.66 each on average. These counts move charge from anions to cations, so they compare only between sites with like neighbours, and to about 0.03 electron. In our tests an imbalance of under 0.2 electron followed the gradient poorly."]}, "run_times": {"this_property": ["r²SCAN+U single point with electric field gradients (32 atoms, 120 k-points, spin-polarised): 78 s on 16 vCPUs (AMD EPYC).", "r²SCAN+U single point (32 atoms, 120 k-points, spin-polarised): 87 s on 16 vCPUs (AMD EPYC).", "Together these used 44 vCPU-minutes."]}}